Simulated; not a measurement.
{"formula": "C7H13IO5", "space_group": "C2", "property": "refractive index and optical absorption", "method": {"name": "r²SCAN+rVV10 by independent particles, moved to HSE06's gap, without excitons, local fields, phonons or spin–orbit coupling", "program": "dft", "known_error": "In our tests on three crystals of molecules or rare-gas atoms the refractive index was 6 to 9% too high, partly because their relaxed cells are denser than the measured ones."}, "notes": ["Local fields, which are strong in a molecule or a molecular ion, would lower the index most along its bonds, and can halve the birefringence, though they hardly changed a carbonate's. If p, d or f levels of I form a band edge, spin–orbit coupling mixes them, which can brighten a weak or forbidden transition, though not one that parity forbids.", "The onsets rest on HSE06's gap, which is too narrow in such crystals, and leave out excitons, which lower a real edge and so take back much of that error, or reverse it. In our two tests, that gap lay 0.3 and 0.4 eV above the measured edge of absorption.", "The remaining notes are on the crystal's structure and ground state.", "In a crystal of molecules, the gap in r²SCAN+rVV10 was typically 35 to 45% narrower than by G₀W₀ in our tests."], "caution": "Some of these results are doubtful; see the notes after them.", "structure": {"cell": {"a": 16.471, "b": 4.451, "c": 15.262, "beta": 119.01}, "sites": [["C", "4c", 0.0124, 0, 0.3141], ["C", "4c", 0.024, 0.1398, 0.2312], ["C", "4c", 0.0678, 0.9767, 0.685], ["C", "4c", 0.0633, 0.3253, 0.8366], ["C", "4c", 0.1481, 0.1311, 0.8651], ["C", "4c", 0.1574, 0.0867, 0.7715], ["C", "4c", 0.224, 0.3497, 0.6867], ["H", "4c", 0.0245, 0.6181, 0.9013], ["H", "4c", 0.0774, 1.0035, 0.1466], ["H", "4c", 0.0712, 0.8725, 0.6226], ["H", "4c", 0.0654, 0.5163, 0.7926], ["H", "4c", 0.0833, 0.2946, 0.2634], ["H", "4c", 0.111, 0.2383, 0.0383], ["H", "4c", 0.1377, 0.9127, 0.8911], ["H", "4c", 0.173, 0.2798, 0.6108], ["H", "4c", 0.1903, 0.0138, 0.1063], ["H", "4c", 0.2125, 0.9225, 0.7872], ["H", "4c", 0.2174, 0.6928, 0.2829], ["H", "4c", 0.2359, 0.6001, 0.0108], ["H", "4c", 0.2497, 0.573, 0.6834], ["O", "4c", 0.0408, 0.9135, 0.1764], ["O", "4c", 0.0605, 0.4308, 0.9224], ["O", "4c", 0.1422, 0.144, 0.1045], ["O", "4c", 0.1843, 0.3709, 0.7507], ["O", "4c", 0.2305, 0.2636, 0.9424], ["I", "4c", 0.1336, 0.8089, 0.4328]], "relaxed_in": "r²SCAN+rVV10", "starting_structure": "a measured one from the Crystallography Open Database"}, "values": {"refractive_index_at_long_wavelengths": 1.69, "electronic_permittivity": 2.87, "refractive_index_at_589_nm": 1.72, "refractive_index_at_589_nm_by_polarisation": {"along b": 1.66, "at 3° from c": 1.68, "nearly perpendicular to the bc plane": 1.82}, "birefringence_at_long_wavelengths": 0.14, "birefringence_at_589_nm": 0.162, "abbe_number": 33, "onset_of_direct_absorption_at_1_per_μm_eV": 5.01, "onset_above_band_gap_eV": 0.1, "onset_of_direct_absorption_at_10_per_μm_eV": 5.06, "direct_absorption_at_589_nm_per_μm": 0, "efficiency_of_an_ideal_solar_cell_0.5_μm_thick_by_direct_absorption_percent": 0.0}, "ground_state": {"method": "r²SCAN+rVV10", "program": "dft", "energy_above_hull_meV_per_atom": 223, "magnetic_order": "none"}, "notes_on_the_results": {"notes": ["Every transition is moved up by 0.87 eV, which makes the least direct gap 5.01 eV, as in HSE06. The band gap in HSE06 is 4.90 eV, and without phonons nothing is absorbed between the two.", "The transition across r²SCAN+rVV10's least direct gap, at Γ, is weak: its Kane energy 2|p|²/m is 0.09 eV, as a mean over polarisations. The first transition at that point whose mean Kane energy is 1 eV or more lies 0.39 eV higher. But absorption is strong just above that gap, so the transition across the least direct gap doesn't describe the edge.", "The polarisations' onsets lie close together: their spread, from where one reaches 1 per μm to where all do, is 0.07 eV.", "Up to 12 eV, the mean ε₂, smoothed by 0.1 eV, has peaks of 3.0 at 5.4 eV and 2.4 at 8.4 eV.", "Spin–orbit coupling, which is left out, narrows the least direct gap by 0.11 eV, and may move the onsets by as much.", "The remaining notes are on the crystal's structure and ground state.", "Its volume ends 6% smaller than in the measured structure from which it began. The calculation leaves out thermal and zero-point expansion."]}, "run_times": {"this_property": ["HSE06 single point with band energies (52 atoms, 24 k-points, bands at 6 k-points): 50 s on 32 vCPUs (Intel Xeon).", "r²SCAN+rVV10 single point with independent-particle optics (52 atoms, 40 k-points, 20-point k-mesh for the optics, 210 bands, k·p interpolation between the k-points): 37 s on 16 vCPUs (Intel Xeon).", "r²SCAN+rVV10 single point with independent-particle optics (52 atoms, 40 k-points, 1 k-point for the optics, 78 empty bands): 45 s on 16 vCPUs (Intel Xeon).", "Together these used 49 vCPU-minutes."]}}